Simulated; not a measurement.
{"formula": "SrBPO5", "space_group": "P3_121", "property": "electronic permittivity and Born charges", "method": {"name": "HSE06 perturbation theory, with the ions held, on the structure from r²SCAN", "program": "dft", "known_error": "In our tests of HSE06 on 19 crystals without moments, the electronic permittivity was typically 2% from the measured one, and at worst 35% too low."}, "notes": ["The indices and the reflectance, at normal incidence, hold well below the gap and above the vibrations, and the polarisability is by Clausius and Mossotti's relation. A single permittivity is a mean over directions, and the single index and the reflectance follow from the mean electronic permittivity. The principal indices are listed lowest first, and the birefringence is their spread.", "Tensors have x along a and y in the plane of a and b, and a Born tensor is that of the atom at its site's listed position, with a row for each direction of the field. An element's sites are numbered in the structure's order.", "The structure's stability wasn't tested in HSE06.", "The remaining notes are on the crystal's structure and ground state.", "The gap in r²SCAN is typically 20 to 30% too narrow, by our tests."], "structure": {"cell": {"a": 6.864, "c": 6.823}, "sites": [["Sr", "3a", 0.3936, 0, "1/3"], ["B", "3a", 0.9013, 0, "1/3"], ["P", "3b", 0.4048, 0, "5/6"], ["O", "3b", 0.9558, 0, "5/6"], ["O", "6c", 0.1382, 0.5869, 0.3118], ["O", "6c", 0.1499, 0.3373, 0.0387]], "relaxed_in": "r²SCAN", "starting_structure": "a measured one from the Crystallography Open Database"}, "values": {"electronic_permittivity": 2.66, "refractive_index": 1.63, "principal_refractive_indices": [1.625, 1.625, 1.643], "birefringence": 0.019, "reflectance_below_the_gap": 0.058, "electronic_polarisability_Å3_per_formula_unit": 7.89, "electronic_permittivity_tensor": [[2.64, 0, 0], [0, 2.64, 0], [0, 0, 2.7]], "born_charges_e": [{"site": "Sr", "mean": 2.59, "tensor": [[2.51, 0, 0], [0, 2.68, 0.08], [0, 0.24, 2.57]]}, {"site": "B", "mean": 2.51, "tensor": [[2.29, 0, 0], [0, 2.52, -0.37], [0, -0.29, 2.74]]}, {"site": "P", "mean": 3.46, "tensor": [[3.72, 0, 0], [0, 3.05, -0.18], [0, 0, 3.62]]}, {"site": "O1", "mean": -1.74, "tensor": [[-1.35, 0, 0], [0, -1.5, -0.52], [0, -0.53, -2.36]]}, {"site": "O2", "mean": -1.65, "tensor": [[-1.13, -0.12, -0.15], [-0.21, -2.06, -0.48], [-0.13, -0.39, -1.74]]}, {"site": "O3", "mean": -1.77, "tensor": [[-1.87, 0.57, 0.52], [0.48, -1.89, -0.3], [0.55, -0.34, -1.54]]}]}, "ground_state": {"method": "r²SCAN", "program": "dft", "energy_above_hull_meV_per_atom": 0, "magnetic_order": "none"}, "run_times": {"this_property": ["HSE06 single point (24 atoms, 18 k-points): 40 s on 16 vCPUs (AMD EPYC).", "HSE06 DFPT permittivity and Born charges with their ground state (24 atoms, 18 k-points): 6.4 min on 16 vCPUs (Intel Xeon).", "Together these used 1.9 vCPU-hours."]}}